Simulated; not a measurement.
{"formula": "Li4GaSbO6", "space_group": "C2", "property": "orbital make-up of the electronic states", "method": {"name": "r²SCAN, with Löwdin's projections of the states", "program": "our DFT code", "known_error": "In our tests on 61 crystals, our DFT code and VASP agreed within 0.05 eV on a centre and 1 point on a share nine times in ten, but another choice of orbitals often changes a share by 10 to 60% of itself, and typically moves a centre by 0.1 eV, or by 0.3 for an early metal's d and 0.7 for a metal's p."}, "notes": ["Our DFT code projects the states on free atoms' orbitals, made orthogonal by Löwdin's method, and our own script averages over energy, so counts and shares are approximate.", "A shell's centre is the mean energy of the middle 80% of its filled states, over all its element's atoms, and its marks are the means around their 10% and 90% points. Its count includes its share of the bonds, so a formally empty shell has one too.", "What a shell has below the lowest energy that is counted, as in the 2s bands of N, O and F, is left out, so its count can be short.", "Energies are from the valence-band top, and states are counted down to −12 eV, or −17 for Ga 4s and Sb 5s. A shell may have gaps between its marks, so its centre is a mean and needn't be a level. Weight in a distant band can pull a mark far out, and the centre too.", "The shares of the highest filled and the lowest empty state are means over any states that are degenerate with them. Those within 0.3 eV can differ, since a flatter band nearby can outweigh that state.", "These states are calculated without spin–orbit coupling, which would split Sb 5p.", "The remaining notes are on the crystal's structure and ground state.", "The gap in r²SCAN is typically 20 to 30% too narrow, by our tests."], "caution": "Some of these results are doubtful; see the notes after them.", "values": {"filled_shells": {"Ga 4s": {"electrons_per_atom": 0.5, "centre_eV": -5.11, "lower_mark_eV": -7.3, "upper_mark_eV": -4.6}, "Ga 4p": {"electrons_per_atom": 0.8, "centre_eV": -3.19, "lower_mark_eV": -4.7, "upper_mark_eV": -1.6}, "Sb 5s": {"electrons_per_atom": 0.7, "centre_eV": -7.18, "lower_mark_eV": -7.4, "upper_mark_eV": -6.6}, "Sb 5p": {"electrons_per_atom": 1.1, "centre_eV": -4.01, "lower_mark_eV": -4.7, "upper_mark_eV": -2.4}, "O 2p": {"electrons_per_atom": 5.1, "centre_eV": -1.8, "lower_mark_eV": -4.7, "upper_mark_eV": -0.3}}, "shares_within_0.3_eV_of_the_valence_band_top_percent": {"O 2p": 97, "the rest": 2}, "shares_within_0.3_eV_of_the_conduction_band_bottom_percent": {"O 2p": 25, "Sb 5s": 19, "Ga 4s": 5, "the rest": 51}, "shares_of_the_highest_filled_state_percent": {"O 2p": 98, "the rest": 2}, "shares_of_the_lowest_empty_state_percent": {"O 2p": 21, "Sb 5s": 17, "Ga 4s": 5, "the rest": 56}}, "structure": {"cell": {"a": 5.128, "b": 8.858, "c": 5.135, "beta": 109.62}, "sites": [["Li", "2a", 0, 0, 0], ["Li", "2a", 0, 0.3191, 0], ["Li", "2a", 0, 0.6714, 0], ["Li", "2b", 0, 0.1612, 0.5], ["Ga", "2b", 0, 0.8294, 0.5], ["Sb", "2b", 0, 0.4948, 0.5], ["O", "4c", 0.222, 0.6611, 0.7324], ["O", "4c", 0.2447, 0.4848, 0.2722], ["O", "4c", 0.2466, 0.8392, 0.2697]], "relaxed_in": "r²SCAN", "starting_structure": "a calculated one from the Open Quantum Materials Database"}, "ground_state": {"method": "r²SCAN", "program": "our DFT code", "energy_above_hull_meV_per_atom": 0, "magnetic_order": "none"}, "notes_on_the_results": {"notes": ["The rest of the states lies in shells that aren't named, such as most elements' outer s, or in no orbital, as between the atoms. At the conduction-band bottom it is so large that the named shells are a poor description. Most metals' empty p shells aren't projected on, so their neighbours' counts and shares take in part of that weight."]}, "run_times": {"this_property": ["Our DFT code, r²SCAN single point with density of states (12 atoms, 180 k-points, 2,028-point k-mesh for the density of states): 24 s on 16 vCPUs (AMD EPYC)."]}}